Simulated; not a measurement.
{"formula": "Cd3MnCl8", "space_group": "R-3m", "property": "relaxed structure and formation energy", "method": {"name": "r²SCAN+U+rVV10 (U = 1.7 eV on Mn)", "program": "dft", "known_error": "On oxides and halides with a U in our tests, it missed measured formation enthalpies by 0.03 eV per atom and volumes by 2% on average. Its competing phases and elements may have used any of our builds. Put on one zero, their energies agreed within 0.13 meV per atom in nine of ten, but about one magnetic run in fifty ended in another state."}, "notes": ["The hull is built from a list of measured and predicted phases of these elements, in the same method. Most of those were relaxed by a learned potential and then loosely by DFT, which in a few left the potential's cell as it was.", "The energies of the metals with a U, and of O₂, F₂ and Cl₂, each have a shift that is fitted to measured formation enthalpies.", "A label such as Cl1 counts that element's sites, in the structure's order.", "The formation energy is relative to hcp Cd, Mn's fitted energy and Cl₂'s fitted energy.", "Its gap is called direct or indirect in the zone of the magnetic cell, which is twice as large as the crystal's primitive cell and folds its bands.", "In our tests on five chlorides and bromides, the gap in r²SCAN with a U was up to 1.5 eV too narrow.", "r²SCAN+U+rVV10 can choose the wrong magnetic order, or give one to a crystal that really has none."], "values": {"formation_energy_eV_per_atom": -1.422, "energy_above_hull_meV_per_atom": 3, "band_gap_eV": 3.52, "gap_is_direct": true, "least_direct_gap_eV": 3.52, "density_g_per_cm3": 3.86, "volume_Å3_per_atom": 24.25, "magnetic_order": "antiferromagnetic", "kind_of_order_is_decided_in_this_method": true, "net_moment_μB_per_formula_unit": 0.0, "dimensions_of_bonding": 2, "is_polar": false, "nearest_neighbours_Å": {"Mn–Cl": 2.56, "Cd–Cl": 2.62}, "neighbours": {"Cd": "6 Cl (2 at 2.62 and 4 at 2.64 Å) [CdCl₆ octahedron, angles 85 to 95°]", "Mn": "6 Cl at 2.56 Å [MnCl₆ octahedron]", "Cl1": "3 Cd at 2.62 Å", "Cl2": "1 Mn at 2.56 Å and 2 Cd at 2.64 Å"}, "shortest_distances_of_other_pairs_Å": {"Cd–Cd": 3.8, "Cd–Mn": 3.8}, "lowest_mixture_of_other_formulas": [{"formula": "CdCl2", "space_group": "R-3m", "share_of_atoms": 0.75, "formation_energy_eV_per_atom": -1.354, "structure_is_from": "the Materials Project"}, {"formula": "MnCl2", "space_group": "R-3m", "share_of_atoms": 0.25, "formation_energy_eV_per_atom": -1.635, "structure_is_from": "the Materials Project"}], "energy_above_that_mixture_meV_per_atom": 3}, "structure": {"cell": {"a": 7.6, "c": 17.451}, "sites": [["Cd", "9d", 0.5, 0, 0.5], ["Mn", "3b", 0, 0, 0.5], ["Cl", "6c", 0, 0, 0.249], ["Cl", "18h", 0.162, 0.838, 0.5813]], "relaxed_in": "r²SCAN+U+rVV10 (U = 1.7 eV on Mn)", "before_relaxation": {"source": "a calculated one from the Alexandria database", "space_group": "C2/m", "cell": {"a": 13.369, "b": 7.722, "c": 7.798, "beta": 125.45}, "sites": [["Cd", "2a", 0, 0, 0], ["Cd", "4e", 0.25, 0.25, 0], ["Mn", "2b", 0, 0.5, 0], ["Cl", "4i", 0.2438, 0, 0.228], ["Cl", "4i", 0.2643, 0, 0.777], ["Cl", "8j", 0.0048, 0.2594, 0.777]]}}, "notes_on_the_results": {"notes": ["DFT reaches this structure both by itself and after a learned potential has taken the relaxation's first steps. No distortion of lower symmetry was looked for, except any that an order of spins or orbitals brings, so the crystal may be unstable against one.", "The crystal's relaxation began in space group C2/m with 12 atoms in the primitive cell, and ended within 0.03 Å of the higher symmetry of space group R-3m.", "Through its 6 Cl, Cd shares edges with 4 Cd and 2 Mn. Through its 6 Cl, Mn shares edges with 6 Cd.", "The strongest bonds, judged by their lengths, form layers, and the shortest contact between those is Cl–Cl at 3.65 Å.", "No other structure of this formula was found to lie lower.", "The spins lie 7.3 Å or more apart and hardly couple, so they would be paramagnetic at all but the lowest temperatures.", "Occupations of the d shells' natural orbitals, out of 1 for each spin, with U = 1.7 eV on Mn: Mn, majority 1.00 × 5 and minority 0.09 × 2, 0.02 × 3."]}, "run_times": {"relaxation_and_ground_state": ["The learned potential PET-OMat, first guess at the structure, which DFT may not use (12 atoms): 9 s on 4 vCPUs (Intel Xeon).", "r²SCAN+U+rVV10 single point, 5 runs (12 atoms, spin-polarised): from 12 s (36 k-points, light settings) to 22 s (48 k-points, light settings) on 4 vCPUs (Intel Xeon), summing to 82 s.", "r²SCAN+U+rVV10 single point, 9 runs (spin-polarised, light settings): from 7 s (24 atoms, 18 k-points) to 15 s (12 atoms, 120 k-points) on 16 vCPUs, summing to 99 s.", "r²SCAN+U+rVV10 relaxation, 8 runs (spin-polarised): from 9 s (12 atoms, 24 k-points, 2 steps) to 56 s (24 atoms, 72 k-points, 2 steps) on 16 vCPUs, summing to 2.8 min.", "r²SCAN+U+rVV10 single point with band energies, 2 runs (24 atoms, 72 k-points, spin-polarised): 33 s (bands at 15 k-points) and 80 s (bands at 72 k-points) on 16 vCPUs (Intel Xeon).", "Together these used 1.8 vCPU-hours."]}}